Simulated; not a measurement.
{"formula": "CuMgO2", "space_group": "Cmme", "property": "electronic permittivity and Born charges", "method": {"name": "HSE06 perturbation theory, with the ions held, on the structure from r²SCAN, in its magnetic order", "program": "dft", "known_error": "In our tests of HSE06 on 15 magnetic insulators, beside four in which it gave no value or didn't finish, the electronic permittivity was typically 6% from the measured one, and no crystal's mean error was much over 10%, except in two compounds of Eu, whose values were 20 and 51% too high."}, "notes": ["The indices and the reflectance, at normal incidence, hold well below the gap and above the vibrations, and the polarisability is by Clausius and Mossotti's relation. A single permittivity is a mean over directions, and the single index and the reflectance follow from the mean electronic permittivity. The principal indices are listed lowest first, and the birefringence is their spread.", "Tensors have x along a and y in the plane of a and b, and a Born tensor is that of the atom at its site's listed position, with a row for each direction of the field. An element's sites are numbered in the structure's order.", "The structure's stability wasn't tested in HSE06.", "The remaining notes are on the crystal's structure and ground state.", "r²SCAN can choose the wrong magnetic order, or give one to a crystal that really has none."], "caution": "Some of these results are doubtful; see the notes after them.", "structure": {"cell": {"a": 6.068, "b": 8.148, "c": 3.05}, "sites": [["Cu", "4e", 0.25, 0.25, 0], ["Mg", "4d", 0, 0, 0.5], ["O", "4a", 0.25, 0, 0], ["O", "4g", 0, 0.25, 0.4017]], "relaxed_in": "r²SCAN", "starting_structure": "a calculated one from the Materials Project"}, "values": {"electronic_permittivity": 4.7, "refractive_index": 2.17, "principal_refractive_indices": [2.055, 2.148, 2.293], "birefringence": 0.237, "reflectance_below_the_gap": 0.136, "electronic_polarisability_Å3_per_formula_unit": 4.97, "electronic_permittivity_tensor": [[4.62, 0, 0], [0, 5.26, 0], [0, 0, 4.22]], "born_charges_e": [{"site": "Cu", "mean": 2.09, "tensor": [[2.13, 0, -0.33], [0, 2.3, 0], [-0.1, 0, 1.84]]}, {"site": "Mg", "mean": 2.06, "tensor": [[2.05, 0, 0], [0, 2.01, -0.04], [0, -0.24, 2.12]]}, {"site": "O1", "mean": -2.01, "tensor": [[-1.68, 0, 0], [0, -2.67, 0], [0, 0, -1.7]]}, {"site": "O2", "mean": -2.13, "tensor": [[-2.5, 0, 0], [0, -1.64, 0], [0, 0, -2.26]]}]}, "ground_state": {"method": "r²SCAN", "program": "dft", "energy_above_hull_meV_per_atom": 38, "magnetic_order": "antiferromagnetic"}, "notes_on_the_results": {"notes": ["Where the gap without exact exchange is narrow or closed, as it is here, HSE06's electronic permittivity can be far off.", "The remaining notes are on the crystal's structure and ground state.", "Learned potentials relaxed some other structures of this formula and put them higher, and DFT didn't calculate them, so one may still be lower.", "Without a U, the gap in r²SCAN of a compound with moments on an open d shell can be several times too narrow."]}, "run_times": {"this_property": ["HSE06 single point (16 atoms, 60 k-points, spin-polarised): 32 s on 16 vCPUs (AMD EPYC).", "HSE06 DFPT permittivity and Born charges with their ground state (16 atoms, 60 k-points, spin-polarised): 19 min on 32 vCPUs (AMD EPYC).", "Together these used 10 vCPU-hours."]}}